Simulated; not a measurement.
{"formula": "MnAs2O6", "space_group": "P-31m", "property": "orbital make-up of the electronic states", "method": {"name": "r²SCAN+U (U = 1.7 eV on Mn), with Löwdin's projections of the states", "program": "our DFT code", "known_error": "In our tests on eleven compounds of Cr to Ni, VASP's U, which acts on other orbitals than our DFT code's, gave the d states 1 to 9 points more of the valence edge, in one made the lowest empty state another band's, and moved the d states' centre up by up to 0.4 eV and the anion's p down by up to 0.6 in the five where those were compared, while another choice of orbitals often changes a share by 10 to 60% of itself."}, "notes": ["Our DFT code projects the states on free atoms' orbitals, made orthogonal by Löwdin's method, and our own script averages over energy, so counts and shares are approximate.", "A shell's centre is the mean energy of the middle 80% of its filled states, over all its element's atoms, and its marks are the means around their 10% and 90% points. Its count includes its share of the bonds, so a formally empty shell has one too.", "What a shell has below the lowest energy that is counted, as in the 2s bands of N, O and F, is left out, so its count can be short.", "Energies are from the valence-band top, and states are counted down to −12 eV, or −17 for As 4s. A shell may have gaps between its marks, so its centre is a mean and needn't be a level. Weight in a distant band can pull a mark far out, and the centre too.", "The U lowers the filled states of the shell that it acts on and raises the empty ones, so these figures depend on its size.", "The shares of the highest filled and the lowest empty state are means over any states that are degenerate with them. Those within 0.3 eV can differ, since a flatter band nearby can outweigh that state.", "The remaining notes are on the crystal's structure and ground state.", "In our tests on oxides of divalent Mn or Ni, the gap in r²SCAN with a U was mostly too narrow, by up to 1.8 eV.", "r²SCAN+U can choose the wrong magnetic order, or give one to a crystal that really has none."], "caution": "Some of these results are doubtful; see the notes after them.", "values": {"filled_shells": {"Mn 3d": {"electrons_per_atom": 5.1, "centre_eV": -1.9, "lower_mark_eV": -4.1, "upper_mark_eV": -0.2}, "As 4s": {"electrons_per_atom": 0.7, "centre_eV": -10.53, "lower_mark_eV": -12.2, "upper_mark_eV": -8.3}, "As 4p": {"electrons_per_atom": 1.2, "centre_eV": -6.44, "lower_mark_eV": -7.8, "upper_mark_eV": -4.1}, "O 2p": {"electrons_per_atom": 4.9, "centre_eV": -3.73, "lower_mark_eV": -7.6, "upper_mark_eV": -1.4}}, "shares_within_0.3_eV_of_the_valence_band_top_percent": {"Mn 3d": 56, "O 2p": 38, "As 4p": 1, "the rest": 4}, "shares_within_0.3_eV_of_the_conduction_band_bottom_percent": {"As 4s": 34, "O 2p": 21, "the rest": 44}, "shares_of_the_highest_filled_state_percent": {"Mn 3d": 54, "O 2p": 41, "As 4p": 1, "the rest": 4}, "shares_of_the_lowest_empty_state_percent": {"As 4s": 33, "O 2p": 18, "the rest": 48}}, "structure": {"cell": {"a": 4.811, "c": 4.711}, "sites": [["Mn", "1a", 0, 0, 0], ["As", "2d", "1/3", "2/3", 0.5], ["O", "6k", 0.369, 0, 0.284]], "relaxed_in": "r²SCAN+U (U = 1.7 eV on Mn)", "starting_structure": "a calculated one from the Materials Project"}, "ground_state": {"method": "r²SCAN+U", "program": "our DFT code", "energy_above_hull_meV_per_atom": 0, "magnetic_order": "antiferromagnetic"}, "notes_on_the_results": {"notes": ["The rest of the states lies in shells that aren't named, such as most elements' outer s, or in no orbital, as between the atoms. At the conduction-band bottom it is so large that the named shells are a poor description. Most metals' empty p shells aren't projected on, so their neighbours' counts and shares take in part of that weight."]}, "run_times": {"this_property": ["Our DFT code, r²SCAN+U single point with density of states (36 atoms, 5×5×5 k-mesh, 10×10×10 k-mesh for the density of states, spin-polarised): 3.3 min on 16 vCPUs (AMD EPYC)."]}}